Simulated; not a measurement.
{"formula": "Mn2RhTe6", "space_group": "P-31m", "property": "orbital make-up of the electronic states", "method": {"name": "r²SCAN+rVV10, with Löwdin's projections of the states", "program": "our DFT code", "known_error": "In our tests on 61 crystals, our DFT code and VASP agreed within 0.05 eV on a centre and 1 point on a share nine times in ten, but another choice of orbitals often changes a share by 10 to 60% of itself, and typically moves a centre by 0.1 eV, or by 0.3 for an early metal's d and 0.7 for a metal's p."}, "notes": ["Our DFT code projects the states on free atoms' orbitals, made orthogonal by Löwdin's method, and our own script averages over energy, so counts and shares are approximate.", "A shell's centre is the mean energy of the middle 80% of its filled states, over all its element's atoms, and its marks are the means around their 10% and 90% points. Its count includes its share of the bonds, so a formally empty shell has one too.", "Energies are from the Fermi level, and states are counted down to −12 eV, or −17 for Te 5s and Te 5p. A shell may have gaps between its marks, so its centre is a mean and needn't be a level. Weight in a distant band can pull a mark far out, and the centre too.", "Densities of states are of both spins, and are converged to about 5%, except beside narrow peaks and in dips. Those at the Fermi level are averaged over about 0.1 eV, so beside a steep edge they take in its tail.", "The rest of the states lies in shells that aren't named, such as most elements' outer s, or in no orbital, as between the atoms. Most metals' empty p shells aren't projected on, so their neighbours' counts and shares take in part of that weight.", "These states are calculated without spin–orbit coupling, which would split Te 5p.", "The remaining notes are on the crystal's structure and ground state.", "r²SCAN+rVV10 can give a metal moments that are too large, or that the real one lacks, and can choose the wrong order."], "structure": {"cell": {"a": 6.844, "c": 5.699}, "sites": [["Mn", "2c", "1/3", "2/3", 0], ["Rh", "1a", 0, 0, 0], ["Te", "6k", 0.3286, 0, 0.2497]], "relaxed_in": "r²SCAN+rVV10", "starting_structure": "a calculated one from the Alexandria database"}, "values": {"filled_shells": {"Mn 3d": {"electrons_per_atom": 5.5, "centre_eV": -3.49, "lower_mark_eV": -4.7, "upper_mark_eV": -1.8}, "Rh 4d": {"electrons_per_atom": 8.3, "centre_eV": -2.75, "lower_mark_eV": -4.8, "upper_mark_eV": -1.1}, "Te 5s": {"electrons_per_atom": 1.9, "centre_eV": -11.47, "lower_mark_eV": -12.5, "upper_mark_eV": -8.1}, "Te 5p": {"electrons_per_atom": 4.3, "centre_eV": -3.12, "lower_mark_eV": -5.3, "upper_mark_eV": -0.9}}, "states_at_the_fermi_level_per_eV_per_atom": 0.25, "mean_states_per_eV_per_atom_in_ranges_from_the_fermi_level": {"−1.5 to 0 eV": 0.56, "−0.3 to 0 eV": 0.31, "0 to 0.3 eV": 0.21, "0 to 1.5 eV": 0.62}, "shares_at_the_fermi_level_percent": {"Te 5p": 80, "Mn 3d": 9, "Rh 4d": 6, "Te 5s": 1, "the rest": 4}, "states_at_the_fermi_level_per_eV_per_atom_of_its_element": {"Mn 3d": 0.099, "Rh 4d": 0.13, "Te 5s": 0.005, "Te 5p": 0.3}}, "ground_state": {"method": "r²SCAN+rVV10", "program": "our DFT code", "energy_above_hull_meV_per_atom": 26, "magnetic_order": "antiferromagnetic"}, "notes_on_the_results": {"notes": ["Within 1.5 eV of the Fermi level the density of states, per eV and atom and averaged over about 0.1 eV, is highest (1.12) at +0.65 eV. Within 1.5 eV of the Fermi level it is lowest (0.16) at +0.30 eV."]}, "run_times": {"this_property": ["Our DFT code, r²SCAN+rVV10 single point with density of states (18 atoms, 108 k-points, 726-point k-mesh for the density of states, spin-polarised): 73 s on 16 vCPUs (AMD EPYC)."]}}